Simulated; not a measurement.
{"formula": "Ba6Ag5Bi", "space_group": "Immm", "property": "plasma frequency and Fermi velocity", "method": {"name": "r²SCAN", "program": "The DFT code and BoltzTraP2 26.3.1", "known_error": "In our tests on 28 metals, its plasma frequencies missed the measured ones by 13% in the median and were mostly too high, most of all in the magnets Fe and FeSn, at 1.7 and 2.6 times the measured."}, "notes": ["BoltzTraP2 interpolated the bands from 1634 irreducible k-points. The sums over the Fermi surface are at 300 K, without spin–orbit coupling. The plasma frequency is Drude's, unscreened. All electrons are taken to have one mean free path λ, which isn't calculated. Correlations that make electrons heavier are left out."], "values": {"plasma_frequency_eV": 2.48, "rms_fermi_velocity_1e5_m_per_s": 3.27, "resistivity_times_mean_free_path_1e-16_ohm_m2": 28.5, "lowest_plasma_frequency_eV": 2.14, "highest_plasma_frequency_eV": 2.68, "resistivity_times_mean_free_path_along_best_axis_1e-16_ohm_m2": 23.6, "resistivity_times_mean_free_path_along_worst_axis_1e-16_ohm_m2": 38.7}, "structure": {"cell": {"a": 5.823, "b": 8.264, "c": 17.606}, "sites": [["Ba", "4g", 0, 0.2458, 0], ["Ba", "8l", 0, 0.2515, 0.3321], ["Ag", "2b", 0, 0.5, 0.5], ["Ag", "4i", 0, 0, 0.1676], ["Ag", "4j", 0.5, 0, 0.3296], ["Bi", "2c", 0.5, 0.5, 0]], "relaxed_in": "r²SCAN", "starting_structure": "a calculated one from the Alexandria database"}, "ground_state": {"method": "r²SCAN", "program": "dft", "energy_above_hull_meV_per_atom": 70, "magnetic_order": "none"}, "notes_on_the_results": {"notes": ["The plasma frequency is 2.68 eV along b, 2.57 along a and 2.14 along c, with a root mean square of 2.48. On their own k-mesh, these sums have 0.78 states per eV and atom at the Fermi level.", "The resistivity times λ is 23.6 × 10⁻¹⁶ Ω m² along b, 26.8 along a and 38.7 along c, with a harmonic mean of 28.5."]}, "run_times": {"this_property": ["r²SCAN single point with band energies, 9 runs (12 atoms, 120 k-points): from 10 s (bands at 40 k-points) to 93 s (bands at 1,634 k-points) on 16 vCPUs, summing to 6.1 min.", "BoltzTraP2, band interpolation and Boltzmann transport, 5 runs (12 atoms, 5 bands): from 2 s (40 irreducible k-points) to 13 s (1,634 irreducible k-points) on 4 vCPUs (Intel Xeon), summing to 22 s.", "Together these used 99 vCPU-minutes."]}}